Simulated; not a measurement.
{"formula": "Rh2Ge3Se3", "space_group": "R-3", "property": "surface energy and band edges", "of": {"face": "(1 1 -2 0)", "termination": "half a plane of Rh4Ge2Se2, with Ge2Se2 at 0.93 Å beneath it as cut"}, "method": {"name": "r²SCAN on a slab, with HSE06 for the band edges that are marked so", "program": "dft", "known_error": "In our tests on ten faces, ionisation energies were on average 0.4 eV off in HSE06 and 0.8 in r²SCAN, and up to 1.1 and 1.7 too low (MgO), and seven faces' affinities 0.3 and 0.4 eV off on average, and up to 0.9 and 1.2; the surface energy is untested."}, "notes": ["The band edges given are the crystal's own.", "Broken Ge–Se bonds may be left dangling, and a face that rebonds can have a far lower energy and other band edges.", "The surface stress is rough: in our test on one face of a metal, it went from 0.8 to 1.9 N/m with the mesh and the thickness.", "The cut leaves half of one plane on each side, and a face that ends in a whole plane can have very different values.", "The cut breaks 7.7 Ge–Se (2.52 to 2.69 Å), 3.8 Rh–Ge (2.39 Å) and 3.8 Rh–Se (2.51 to 2.53 Å) bonds per nm², for the two new faces together.", "The slab is bare and stoichiometric. A learned potential (PET-OMat) chose its cut and starting positions, from which r²SCAN relaxed it, with its middle held. A reconstruction may have been missed."], "caution": "Some of these results are doubtful; see the notes after them.", "values": {"surface_energy_J_per_m2": 1.21, "ionisation_energy_eV": 4.61, "electron_affinity_eV": 3.96, "ionisation_energy_hse06_eV": 4.71, "electron_affinity_hse06_eV": 3.74, "work_function_eV": 4.61, "gap_at_face_eV": 0.0, "tensile_surface_stress_averaged_over_directions_N_per_m": 0.2, "outer_atoms_move_out_from_slab_middle_A": {"Ge": -0.34, "Rh": -0.2, "Se": 0.01}}, "structure": {"cell": {"a": 12.125, "c": 14.93}, "sites": [["Rh", "6c", 0, 0, 0.2469], ["Rh", "18f", 0.0011, 0.4973, 0.2491], ["Ge", "18f", 0.0106, 0.174, 0.8391], ["Ge", "18f", 0.0587, 0.6036, 0.106], ["Se", "18f", 0.0242, 0.1866, 0.3338], ["Se", "18f", 0.0509, 0.597, 0.5966]], "relaxed_in": "r²SCAN", "starting_structure": "a calculated one from the Materials Project", "slab": {"atoms": 96, "thickness_A": 18.2, "surface_cell": {"a": 8.59, "b": 12.17, "gamma": 89.7}}}, "ground_state": {"method": "r²SCAN", "program": "dft", "energy_above_hull_meV_per_atom": 0, "magnetic_order": "none"}, "notes_on_the_results": {"notes": ["Relaxing forms new Ge–Se bonds of 2.44 Å in place of severed ones.", "It moves Ge atoms by up to 1.1 Å, so the values are of a face that has rearranged, and may no longer end as it was cut.", "The face has states of its own at the Fermi level. Moments or a larger reconstruction could open a gap and lower the energy.", "The band edges in HSE06 rest on its gap for the crystal, of 0.97 eV. In our tests on eight semiconductors of Ru or Ir, HSE06's gaps were 0.3 eV wider than measured on average, and r²SCAN's were the nearer in six.", "HSE06 was run on a mesh that is coarse for a slab with no gap, so its band edges are less sure.", "Another cut of this face gives 1.14 J/m², as the mean of its two sides.", "Another cut of this face gives 1.15 J/m², as the mean of its two sides.", "The remaining notes are on the crystal's structure and ground state.", "At its size, the gap in r²SCAN is typically 20 to 40% too narrow, by our tests, and can be under half the real one."]}, "run_times": {"this_property": ["The learned potential PET-OMat, first guess at the structure, which DFT may not use (32 atoms): 7 s on 4 vCPUs (AMD EPYC).", "The learned potential PET-OMat, screening and relaxations of candidate slabs, 3 runs (at most 128 atoms): from 2.3 min (1 face) to 10 min (14 faces) on 16 vCPUs, summing to 16 min.", "r²SCAN single point, 37 runs: from 35 s (64 atoms, 4 k-points, cell with vacuum) to 17 min (96 atoms, 35 k-points, cell with vacuum) on 16 vCPUs (Intel Xeon), summing to 3.4 h.", "r²SCAN single point, 2 runs (32 atoms): 42 s (4×4×4 k-mesh) and 7.7 min (392 k-points) on 4 vCPUs (Intel Xeon).", "r²SCAN relaxation in a fixed cell, 18 runs (cell with vacuum): from 1.8 min (64 atoms, 6 k-points, 9 steps) to 14 min (96 atoms, 15 k-points, 6 steps) on 16 vCPUs, summing to 97 min.", "HSE06 single point with band energies (32 atoms, 32 k-points, bands at 1 k-point): 96 s on 32 vCPUs (Intel Xeon).", "HSE06 single point (32 atoms, 32 k-points): 3.3 min on 32 vCPUs (AMD EPYC).", "r²SCAN single point with band energies, 5 runs: from 14 s (32 atoms, 32 k-points, bands at 1 k-point) to 12 min (96 atoms, 12 k-points, bands at 17 k-points, cell with vacuum) on 16 vCPUs (Intel Xeon), summing to 35 min.", "HSE06 single point, 7 runs (64 atoms, cell with vacuum): from 6.0 min (4 k-points) to 24 min (9 k-points) on 16 vCPUs (Intel Xeon), summing to 98 min.", "Together these used 124 vCPU-hours.", "These runs were for 9 cuts of its faces together."]}}